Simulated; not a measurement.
{"formula": "AuSb(PO4)2", "space_group": "C2/m", "property": "Mössbauer parameters", "of": {"nucleus": "197Au"}, "method": {"name": "r²SCAN", "program": "dft", "known_error": "Those of linear gold(I) were 11 to 38% too small, and those of square-planar gold(III) up to 1.9 mm/s off, most of all where the measured one is near zero."}, "notes": ["Spin–orbit coupling is left out, which can move the gradients at and beside Au and Sb. In our tests it moved some heavy elements' by next to nothing, and Bi's in Bi₂Se₃ by over half.", "The line was fitted to shifts from −1.47 to +2.45 mm/s, so one outside that range may be further off.", "The remaining notes are on the crystal's structure and ground state.", "In our tests on compounds of Rh, Ir, Pd, Pt or Au with oxygen or a halogen, the gap in r²SCAN was typically 30 to 50% narrower than HSE06's, which may itself be too wide.", "With spin–orbit coupling a gap in r²SCAN is usually too narrow, so it needn't be nearer the real one than the gap without."], "structure": {"cell": {"a": 8.319, "b": 5.212, "c": 8.458, "beta": 100.99}, "sites": [["Au", "2a", 0, 0, 0], ["Sb", "2c", 0, 0, 0.5], ["P", "4i", 0.3169, 0, 0.3076], ["O", "4i", 0.2174, 0, 0.4446], ["O", "4i", 0.2245, 0, 0.1393], ["O", "8j", 0.0688, 0.2614, 0.6654]], "relaxed_in": "r²SCAN", "starting_structure": "a calculated one from the Alexandria database"}, "values": {"sites": {"Au": {"isomer_shift_mm_per_s": null, "quadrupole_splitting_mm_per_s": -3.02, "Vzz_1e21_V_per_m2": -28.5, "asymmetry": 0.04, "Vzz_axis": "towards a neighbouring O"}}}, "ground_state": {"method": "r²SCAN", "program": "dft", "energy_above_hull_meV_per_atom": 30, "magnetic_order": "none"}, "notes_on_the_results": {"notes": ["The parameters are for atoms at rest. Velocities are for the γ ray of 77.3 keV. The splitting has the sign of eQVzz, for the ground level's tabulated quadrupole moment Q of +547 mb (Stone, IAEA, INDC(NDS)-0833, 2021).", "At Au the isomer shift comes out as −1.52 mm/s.", "By Löwdin's projections in the DFT code, Au's d orbitals hold 9.60 electrons, and dxy + dx²−y² − (dxz + dyz)/2 − dz² is +0.38, with z along the axis of Vzz. These counts move charge from anions to cations, so they compare only between sites with like neighbours, and to about 0.03 electron. A positive imbalance makes Vzz more positive, but uneven p orbitals, which aren't counted, often outweigh it.", "The isomer shift is against a source in Pt, from the density at the nucleus by a straight line that is fitted to the measured shifts of 12 sites. It misses those by nearly a fifth of their range, so the shift isn't given as a value."]}, "run_times": {"this_property": ["r²SCAN single point with electric field gradients (12 atoms, 240 k-points): 46 s on 4 vCPUs (Intel Xeon).", "r²SCAN single point (12 atoms, 240 k-points): 20 s on 4 vCPUs (AMD EPYC).", "Together these used 4.4 vCPU-minutes."]}}